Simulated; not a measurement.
{"formula": "Cu2FeSn3S8", "space_group": "R-3m", "property": "Mössbauer parameters", "of": {"nucleus": "119Sn"}, "method": {"name": "r²SCAN", "program": "dft", "known_error": "These runs use the DFT code's usual PAW data, as the ground state did."}, "notes": ["The parameters are for atoms at rest. Velocities are for the γ ray of 23.87 keV. The splitting has the sign of eQVzz, for the excited level's tabulated quadrupole moment Q of −132 mb (Stone, IAEA, INDC(NDS)-0833, 2021).", "The hyperfine field rests on the calculated magnetic order, leaves out its orbital and dipolar parts, and isn't given as a value. At Sb in Pd₂MnSb it was 15% too large (Phys. Rev. C 13, OSTI 7362589).", "The isomer shift is against CaSnO₃ or SnO₂, from the density at the nucleus by a straight line that is fitted to the measured shifts of 27 sites. How well it ranks similar crystals hasn't been tested.", "Spin–orbit coupling is left out, which can move the gradients at and beside Sn. In our tests it moved some heavy elements' by next to nothing, and Bi's in Bi₂Se₃ by over half.", "The gradients are those of the magnetic state, whose order, uneven filling of the orbitals or slight distortion can give a site a gradient or an asymmetry that the structure's symmetry forbids.", "A range runs over a site's atoms, which the magnetic state makes differ.", "The remaining notes are on the crystal's structure and ground state.", "A non-collinear magnetic order, of which none was calculated, may be lower.", "r²SCAN can give a metal moments that are too large, or that the real one lacks, and can choose the wrong order."], "caution": "The crystal's structure or ground state is in some doubt; see the notes after the results.", "values": {"sites": {"Sn": {"isomer_shift_mm_per_s": {"from": 1.3, "to": 1.4}, "quadrupole_splitting_mm_per_s": {"from": -0.44, "to": -0.31}, "Vzz_1e21_V_per_m2": {"from": 3.73, "to": 5.29}, "asymmetry": {"from": 0.13, "to": 0.2}, "Vzz_axis": "towards a neighbouring S", "contact_hyperfine_field_T": null}}}, "structure": {"cell": {"a": 7.367, "c": 17.865}, "sites": [["Cu", "6c", 0, 0, 0.3855], ["Fe", "3a", 0, 0, 0], ["Sn", "9d", 0.5, 0, 0.5], ["S", "6c", 0, 0, 0.2515], ["S", "18h", 0.1584, 0.8416, 0.0823]], "relaxed_in": "r²SCAN", "starting_structure": "a calculated one from the Materials Project"}, "ground_state": {"method": "r²SCAN", "program": "dft", "energy_above_hull_meV_per_atom": 6, "magnetic_order": "antiferromagnetic"}, "notes_on_the_results": {"notes": ["At Sn the calculation gives a contact hyperfine field of size 0.0 to 27.8 T.", "The remaining notes are on the crystal's structure and ground state.", "In its magnetic order, a distortion shifts atoms by up to 0.02 Å, which is averaged out in the structure that is given.", "The ground state's bands, in r²SCAN, touch or overlap only slightly, and that functional can close a real gap."]}, "run_times": {"this_property": ["r²SCAN single point with electric field gradients (28 atoms, 192 k-points, spin-polarised): 8.8 min on 16 vCPUs (Intel Xeon).", "r²SCAN single point with electric field gradients on a coarser k-mesh as a check (28 atoms, 108 k-points, spin-polarised): 3.0 min on 16 vCPUs (Intel Xeon).", "Together these used 3.1 vCPU-hours."]}}